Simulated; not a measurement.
{"formula": "NiGaS2", "space_group": "P-4m2", "property": "electric field gradients and quadrupole couplings", "method": {"name": "r²SCAN", "program": "our DFT code", "known_error": "In our tests on 74 crystals, none a known magnet or with a U, 83 quadrupole couplings lay typically 10% from the measured ones, but small ones can be far off, and in four salts with nearly degenerate d orbitals Fe's Mössbauer splittings were mostly 1.6 to 3 times too large."}, "notes": ["The gradients are for atoms at rest. Vzz is the tensor's principal value of largest size. A coupling is the size of eQVzz/h, for the isotope's tabulated quadrupole moment Q (Stone, IAEA, INDC(NDS)-0833, 2021).", "The gradient at Ni is less sure than the known error says. In our repeats of gradients over 0.3 × 10²¹ V/m² that passed our other checks, our DFT code's and VASP's sizes differed by over a quarter at 17 of 48 sites of Ni and 12 of 44 of Ir, against 4% of all others.", "The remaining notes are on the crystal's structure and ground state.", "Without a U, r²SCAN can turn an insulating sulfide or selenide with moments into a metal, as r²SCAN did GaV₄S₈ in our tests, though most such metals had no gap in HSE06 either.", "r²SCAN can give a metal moments that are too large, or that the real one lacks, and can choose the wrong order."], "caution": "Some of these results are doubtful; see the notes after them.", "values": {"sites": {"Ni": {"Vzz_1e21_V_per_m2": 5.23, "asymmetry": 0.12, "isotope": "61Ni", "quadrupole_coupling_size_MHz": 20.5, "highest_NQR_line_MHz": 10.3}, "Ga": {"Vzz_1e21_V_per_m2": -0.75, "asymmetry": 0.04, "isotope": "69Ga", "quadrupole_coupling_size_MHz": 3.09, "highest_NQR_line_MHz": 1.54}, "S": {"Vzz_1e21_V_per_m2": -6.89, "asymmetry": 0.7, "isotope": "33S", "quadrupole_coupling_size_MHz": 11.6, "highest_NQR_line_MHz": 6.24}}}, "structure": {"cell": {"a": 3.644, "c": 5.398}, "sites": [["Ni", "1a", 0, 0, 0], ["Ga", "1c", 0.5, 0.5, 0.5], ["S", "2g", 0, 0.5, 0.239]], "relaxed_in": "r²SCAN", "starting_structure": "a calculated one from the Alexandria database"}, "ground_state": {"method": "r²SCAN", "program": "our DFT code", "energy_above_hull_meV_per_atom": 47, "magnetic_order": "ferromagnetic", "kind_of_order_is_decided_in_this_method": false}, "notes_on_the_results": {"notes": ["Among the atoms of Ga, Vzz lies along 2 different directions.", "By Löwdin's projections, Ga's p orbital along the axis of Vzz holds 0.57 electrons, and the two across it 0.57 each on average. These counts move charge from anions to cations, so they compare only between sites with like neighbours, and to about 0.03 electron. In our tests an imbalance of under 0.2 electron followed the gradient poorly.", "At Ni and S, a coarser mesh of k-points may change the gradient by up to a quarter, or by 0.04 × 10²¹ V/m² where it is small.", "The gradients are those of the magnetic state, whose order, uneven filling of the orbitals or slight distortion can give a site a gradient or an asymmetry that the structure's symmetry forbids. Where it makes a site's atoms differ, the largest is given. Vzz runs from −0.75 to −0.55 at Ga and from −6.89 to −6.25 at S. An NQR line leaves out the hyperfine field of that order, which would split it.", "The remaining notes are on the crystal's structure and ground state.", "The magnetic order is undecided, since an order that lay near or below parallel spins in rougher runs has no final run on this structure.", "A distortion to a lower symmetry shifts atoms by up to 0.09 Å, which is averaged out in the structure that is given."]}, "run_times": {"this_property": ["Our DFT code, r²SCAN single point with electric field gradients, 2 runs (16 atoms, spin-polarised): 45 s (336 k-points) and 68 s (648 k-points) on 16 vCPUs (AMD EPYC).", "Our DFT code, r²SCAN single point (16 atoms, 1,024 k-points, spin-polarised): 6.5 min on 16 vCPUs (Intel Xeon).", "Together these used 2.2 vCPU-hours."]}}